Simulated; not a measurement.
{"material": "amorphous Ti₃₅Te₆₅ oxide", "family": "optical oxide films and glasses", "design": {"base": "Te", "second": "Ti", "second_percent": 35, "third": null, "third_percent": 0, "fourth": null, "fourth_percent": 0}, "nominal_atomic_percent": {"O": 66.67, "Te": 21.67, "Ti": 11.67}, "method": "One cell of this glass, which learned potentials quenched from the melt and DFT then relaxed. One cell's values scatter about the glass's. Springs kept the hot anions from pairing. So fast a quench leaves more disorder than a real glass has, and the composition may really crystallise or unmix. VASP then calculated the cells in r²SCAN+rVV10 at one k-point, without spin. A cell counts as relaxed if no force is over 0.15 eV/Å. A learned potential proposes how the ions follow a strain or a field, and directions in which it slides are pinned. That can leave one cell's modulus a fifth too high. The moduli are Voigt's averages, an upper bound. Neighbours are counted within 1.32 times the cation's usual distance to its three nearest anions, and their means are over the cations. The mean bond length averages each kind of bond's median. The formation energy is from the elements' crystals and molecules, whose runs had their own cutoff and k-meshes, with no correction. The electrons' responses are plain r²SCAN's. The spectrum is of independent electrons on a finer mesh, with the empty bands raised by HSE06's shift. Tauc's line is fitted where α is 30,000 to 200,000 per cm, and no gap is given where it ends well below the cells' lowest transitions. The index is at 633 nm, from ε∞ in a finite field, with that spectrum's dispersion.", "check_against_measurements": {"summary": "Against measurements on dense films and bulk glasses of oxides and oxynitrides, this method's mean error, and its root-mean-square error in a change, were: density 1% low and 5% (45 cases); Young's modulus 18% low and 21% (29 cases); index 1% high and 3% (34 cases); dielectric constant κ 3% low and 37% (76 cases); Tauc gap 13% low and 23% (31 cases, and 1 with no value). Over amorphous materials of all sorts, they were 1% high and 2% for 50 bond lengths, and 1% high and 13% for 53 coordination numbers. No formation energy or thermal conductivity was compared.", "properties": {"density": {"bar": "met", "least_change_taken_as_resolved": "12%"}, "Young's modulus": {"bar": "missed, with an error in a change of 21% (23% among films), against a bar of 11% and 64% for predicting no change", "least_change_taken_as_resolved": "26%"}, "refractive index": {"bar": "missed, with an error in a change of 4.1% among films, against a bar of 3.5% and 19% for predicting no change", "least_change_taken_as_resolved": "7%"}, "dielectric constant κ": {"bar": "missed, with an error in a change of 37% (45% among films), against a bar of 15% and 90% for predicting no change", "least_change_taken_as_resolved": "57%"}, "Tauc gap": {"bar": "missed, with an error in a change of 23%, against a bar of 9% and 39% for predicting no change", "least_change_taken_as_resolved": "26%"}, "mean bond length": {"bar": "missed, with an error in a change of 2.7% among films, against a bar of 2% and 22% for predicting no change", "least_change_taken_as_resolved": "4%"}, "mean coordination number": {"bar": "missed, with an error in a change of 13% (15% among films), against a bar of 10% and 69% for predicting no change", "least_change_taken_as_resolved": "17%"}}}, "atoms_in_the_cell": {"O": 66, "Te": 22, "Ti": 11}, "density_g_per_cm3": 5.048, "youngs_modulus_gpa": 65.278, "mean_coordination": 4.515, "mean_bond_length_angstrom": 1.931, "formation_energy_ev_per_atom": -1.847, "static_dielectric_constant": 24.529, "refractive_index": 2.258, "tauc_gap_ev": 3.681, "bulk_modulus_gpa": 41.737, "shear_modulus_gpa": 26.336, "electronic_dielectric_constant": 4.792, "hse06_gap_between_levels_at_gamma_ev": 3.858, "failures": [], "structure_from_the_learned_potential": {"cubic_cell_side_angstrom": 11.113, "positions_angstrom": {"O": [[2.397, 8.936, 1.819], [1.882, 10.291, 4.045], [1.741, 4.19, 5.228], [1.957, 1.845, 9.589], [6.607, 7.33, 7.614], [10.543, 0.52, 9.091], [4.275, 8.959, 3.821], [0.045, 5.884, 8.348], [6.019, 7.261, 10.36], [11.025, 5.924, 5.126], [7.199, 4.058, 6.771], [1.722, 3.873, 7.933], [3.804, 0.63, 7.21], [0.12, 0.504, 2.493], [4.741, 9.872, 9.785], [2.159, 4.586, 10.915], [10.331, 6.354, 2.212], [10.345, 1.875, 4.897], [6.278, 7.558, 4.803], [4.434, 1.417, 3.252], [8.553, 9.46, 7.122], [1.808, 1.744, 3.982], [3.654, 7.069, 0.192], [5.107, 9.332, 1.063], [6.319, 0.903, 6.227], [10.484, 3.026, 9.284], [8.27, 1.623, 8.114], [7.789, 9.396, 1.052], [3.753, 6.066, 4.551], [0.193, 8.391, 5.961], [8.625, 4.114, 4.3], [10.543, 3.917, 6.501], [2.887, 8.969, 6.301], [4.036, 7.539, 8.509], [7.28, 9.402, 9.495], [8.711, 7.139, 5.804], [7.205, 5.459, 0.578], [9.871, 5.229, 10.858], [9.722, 9.412, 10.425], [7.273, 0.76, 10.277], [1.997, 10.542, 8.59], [4.457, 4.582, 1.37], [2.535, 2.699, 1.577], [2.077, 8.576, 10.146], [6.342, 0.433, 1.581], [2.89, 10.958, 0.04], [0.92, 6.733, 0.267], [8.191, 3.219, 10.423], [8.109, 7.487, 2.82], [2.245, 6.463, 6.906], [4.706, 4.898, 9.996], [0.717, 11.08, 6.248], [4.711, 5.124, 7.132], [11.102, 9.102, 8.43], [5.594, 9.471, 7.008], [10.289, 9.142, 1.898], [5.488, 6.859, 2.239], [8.914, 7.065, 9.097], [1.836, 5.593, 2.693], [5.634, 2.792, 8.66], [7.294, 9.865, 4.905], [6.78, 3.015, 1.679], [9.848, 10.507, 4.354], [9.672, 0.96, 0.439], [5.923, 3.262, 4.286], [7.737, 1.187, 3.847]], "Te": [[3.456, 0.42, 9.353], [3.675, 3.481, 0.04], [3.017, 4.525, 3.842], [0.712, 2.229, 8.166], [10.529, 3.786, 4.618], [2.455, 8.545, 3.672], [3.99, 7.129, 6.61], [9.517, 5.225, 8.993], [2.338, 6.667, 9.969], [8.271, 4.001, 1.021], [0.385, 10.151, 10.015], [6.883, 4.668, 5.005], [6.031, 4.7, 8.404], [0.487, 5.196, 1.286], [8.364, 0.245, 5.418], [6.516, 1.066, 8.423], [9.088, 7.761, 1.201], [10.173, 7.549, 4.698], [9.516, 10.972, 2.108], [4.777, 10.803, 5.92], [6.183, 8.409, 3.09], [2.725, 1.018, 2.487]], "Ti": [[3.452, 9.163, 0.346], [6.263, 1.736, 2.871], [8.948, 8.831, 8.821], [5.757, 8.346, 8.979], [9.121, 1.595, 9.932], [7.261, 8.346, 6.215], [5.361, 6.112, 0.568], [0.43, 0.48, 4.493], [1.225, 9.528, 6.953], [6.508, 10.316, 0.212], [1.004, 5.145, 6.847]]}}, "structure_relaxed_by_dft": {"cubic_cell_side_angstrom": 11.303, "positions_angstrom": {"O": [[2.594, 9.215, 1.777], [2.031, 10.483, 4.089], [1.652, 4.291, 5.274], [1.977, 1.853, 9.662], [6.949, 7.752, 7.925], [10.686, 0.481, 9.156], [4.386, 9.08, 3.847], [11.277, 5.939, 8.481], [6.024, 7.377, 10.494], [11.08, 6.031, 5.362], [7.339, 4.007, 7.01], [1.657, 3.908, 8.057], [3.863, 0.526, 7.259], [0.206, 0.44, 2.53], [4.439, 9.903, 9.644], [2.19, 4.694, 11.142], [10.502, 6.494, 2.207], [10.64, 1.927, 4.901], [6.452, 7.725, 4.873], [4.571, 1.503, 3.225], [8.602, 9.712, 7.388], [1.917, 1.758, 4.005], [3.697, 7.196, 0.186], [5.25, 9.681, 0.785], [6.518, 0.894, 6.52], [10.684, 2.976, 9.484], [8.397, 1.665, 8.392], [8.058, 9.598, 1.122], [3.633, 6.231, 4.599], [0.28, 8.595, 5.902], [8.728, 4.129, 4.551], [10.725, 3.918, 6.617], [2.906, 8.949, 6.438], [4.15, 7.5, 8.561], [7.136, 9.627, 9.8], [8.903, 7.474, 5.972], [7.244, 5.458, 0.452], [10.066, 5.295, 11.063], [9.754, 9.55, 10.322], [7.449, 0.777, 10.529], [1.957, 10.749, 8.642], [4.509, 4.724, 1.347], [2.623, 2.799, 1.639], [2.094, 8.685, 10.311], [6.624, 0.484, 1.771], [2.891, 11.143, 11.213], [0.944, 6.845, 0.309], [8.455, 3.152, 10.823], [8.26, 7.64, 2.845], [2.273, 6.44, 7.033], [4.747, 4.981, 10.155], [0.786, 11.274, 6.269], [4.881, 5.104, 7.227], [0.092, 9.191, 8.406], [5.659, 9.603, 7.027], [10.508, 9.314, 1.859], [5.631, 7.049, 2.186], [9.05, 7.119, 9.388], [1.746, 5.673, 2.758], [5.773, 2.818, 8.928], [7.519, 10.097, 5.05], [6.935, 3.129, 1.861], [10.072, 10.738, 4.45], [9.962, 0.764, 0.373], [6.072, 3.182, 4.527], [7.914, 1.216, 4.007]], "Te": [[3.44, 0.372, 9.39], [3.709, 3.603, 0.059], [2.939, 4.667, 3.918], [0.702, 2.244, 8.305], [10.666, 3.854, 4.745], [2.553, 8.763, 3.596], [3.935, 7.24, 6.672], [9.653, 5.347, 9.217], [2.345, 6.792, 10.212], [8.361, 4.13, 1.103], [0.234, 10.243, 9.985], [6.985, 4.605, 5.266], [6.084, 4.726, 8.59], [0.445, 5.31, 1.298], [8.634, 0.274, 5.496], [6.655, 1.093, 8.701], [9.272, 7.918, 1.26], [10.366, 7.673, 4.825], [9.792, 11.157, 2.101], [5.021, 11.075, 6.02], [6.307, 8.514, 3.167], [2.857, 1.108, 2.501]], "Ti": [[3.506, 9.409, 0.188], [6.433, 1.813, 3.027], [8.643, 8.882, 8.999], [5.673, 8.52, 9.144], [9.362, 1.597, 10.122], [7.393, 8.596, 6.333], [5.436, 6.237, 0.514], [0.53, 0.5, 4.533], [1.275, 9.701, 7.01], [6.786, 10.605, 0.375], [0.948, 5.203, 6.998]]}}, "run_times": ["melt and quench on the learned potential PET-MAD-S 1.6 (with VASP's single points, to correct its pressure), 6 runs (99 to 102 atoms): 7,966 to 10,055 s each on 4 vCPUs (AMD EPYC).", "r²SCAN+rVV10 relaxation in VASP, 6 runs (99 to 102 atoms): 370 to 1,433 s each on 16 vCPUs (AMD EPYC, Intel Xeon).", "r²SCAN response to a field in VASP, 4 runs (99 to 102 atoms): 951 to 2,099 s each on 16 vCPUs (AMD EPYC, Intel Xeon).", "r²SCAN+rVV10 force constants in VASP, 4 runs (99 to 102 atoms): 541 to 731 s each on 16 vCPUs (AMD EPYC, Intel Xeon).", "r²SCAN+rVV10 elastic constants in VASP, 5 runs (99 to 102 atoms): 797 to 1,343 s each on 16 vCPUs (AMD EPYC, Intel Xeon).", "HSE06 levels in VASP, 4 runs (99 to 102 atoms): 239 to 387 s each on 16 vCPUs (AMD EPYC, Intel Xeon).", "r²SCAN optical spectrum in VASP, 4 runs (99 to 102 atoms): 580 to 904 s each on 16 vCPUs (AMD EPYC, Intel Xeon).", "r²SCAN+rVV10 elastic constants in VASP, with no result: 877 s on 16 vCPUs (AMD EPYC)."]}